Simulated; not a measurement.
{"formula": "CaNb2Ga4", "space_group": "I4/mmm", "property": "orbital make-up of the electronic states", "method": {"name": "r²SCAN, with Löwdin's projections of the states", "program": "our DFT code", "known_error": "In our tests on 61 crystals, our DFT code and VASP agreed within 0.05 eV on a centre and 1 point on a share nine times in ten, but another choice of orbitals often changes a share by 10 to 60% of itself, and typically moves a centre by 0.1 eV, or by 0.3 for an early metal's d and 0.7 for a metal's p."}, "notes": ["Our DFT code projects the states on free atoms' orbitals, made orthogonal by Löwdin's method, and our own script averages over energy, so counts and shares are approximate.", "A shell's centre is the mean energy of the middle 80% of its filled states, over all its element's atoms, and its marks are the means around their 10% and 90% points. Its count includes its share of the bonds, so a formally empty shell has one too.", "Energies are from the Fermi level, and states are counted down to −17 eV. A shell may have gaps between its marks, so its centre is a mean and needn't be a level. Weight in a distant band can pull a mark far out, and the centre too.", "Densities of states are of both spins, and are converged to about 5%, except beside narrow peaks and in dips. Those at the Fermi level are averaged over about 0.1 eV, so beside a steep edge they take in its tail.", "The rest of the states lies in shells that aren't named, such as most elements' outer s, or in no orbital, as between the atoms. Most metals' empty p shells aren't projected on, so their neighbours' counts and shares take in part of that weight.", "The empty d shell of Ca is projected on for the shares, and not for the counts.", "The d shell of Ca is wide enough to take in part of the neighbours' states, so its weight at the Fermi level can be too high."], "values": {"filled_shells": {"Nb 4d": {"electrons_per_atom": 4.4, "centre_eV": -1.91, "lower_mark_eV": -5.3, "upper_mark_eV": -0.3}, "Ga 4s": {"electrons_per_atom": 1.1, "centre_eV": -6.68, "lower_mark_eV": -9.0, "upper_mark_eV": -2.8}, "Ga 4p": {"electrons_per_atom": 2.3, "centre_eV": -2.86, "lower_mark_eV": -7.1, "upper_mark_eV": -0.7}}, "states_at_the_fermi_level_per_eV_per_atom": 0.62, "mean_states_per_eV_per_atom_in_ranges_from_the_fermi_level": {"−1.5 to 0 eV": 0.69, "−0.3 to 0 eV": 0.71, "0 to 0.3 eV": 0.44, "0 to 1.5 eV": 0.4}, "shares_at_the_fermi_level_percent": {"Nb 4d": 61, "Ga 4p": 21, "Ca 3d": 11, "Ga 4s": 3, "the rest": 4}, "states_at_the_fermi_level_per_eV_per_atom_of_its_element": {"Ca 3d": 0.46, "Nb 4d": 1.32, "Ga 4s": 0.03, "Ga 4p": 0.23}}, "structure": {"cell": {"a": 6.816, "c": 5.498}, "sites": [["Ca", "2a", 0, 0, 0], ["Nb", "4d", 0, 0.5, 0.25], ["Ga", "8h", 0.3003, 0.3003, 0]], "relaxed_in": "r²SCAN", "starting_structure": "a calculated one from the Alexandria database"}, "ground_state": {"method": "r²SCAN", "program": "our DFT code", "energy_above_hull_meV_per_atom": 92, "magnetic_order": "none"}, "notes_on_the_results": {"notes": ["Within 1.5 eV of the Fermi level the density of states, per eV and atom and averaged over about 0.1 eV, is highest (1.00) at −0.95 eV. It stays above half of that from −1.63 to −0.63 eV, which reaches beyond those 1.5 eV. Within 1.5 eV of the Fermi level it is lowest (0.32) at the upper end of that range."]}, "run_times": {"this_property": ["Our DFT code, r²SCAN single point with density of states, 2 runs (7 atoms, 8×8×8 k-mesh, 15×15×15 k-mesh for the density of states): 14 s each on 16 vCPUs (AMD EPYC).", "Of these, the runs added for the analysis of the shells (methods run: r²SCAN) used 3.7 vCPU-minutes.", "Of these, the runs added for the analysis of the Fermi level (methods run: r²SCAN) used 3.7 vCPU-minutes.", "A calculation may also rest on runs that weren't added for it."]}}